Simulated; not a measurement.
{"material": "amorphous SiO₂/largely crystalline HfO₂ with an oxide layer of 75% Te and 25% Ga", "family": "dipole layers between amorphous silica and largely crystalline hafnia", "design": {"dopant": "Ga", "codopant": "Te", "share": 75}, "added_cations_1e14_per_cm2": {"Ga": 1.81, "Te": 5.44}, "method": "Learned potentials made this structure. NEP89 quenched the two films, and PET-MAD relaxed them, and then, with every mass set to 25 u, melted the middle of the stack at 5000 K, held it at 3200 K for 4.5 ps, cooled it to 1400 K in 9 ps and then to 100 K, and relaxed it. r²SCAN at 500 eV (PAW, Γ point, dipole correction) then relaxed it for up to 12 steps, towards 0.12 eV/Å. Atoms tagged 0 stayed where the potentials put them, and those tagged 2 moved as one body. The undoped stacks' and crystalline oxides' values were calculated beforehand in the DFT code, with the same PAW files. A threshold shift is the vacuum step of a blank, which is the same stack with a layer of HfO₂, less this stack's.", "check_against_measurements": "This method missed its check: for six elements, differences between mean shifts were 0.32 V off, where 0.25 was allowed and predicting no change gives 0.44. That supports a large change's direction, and not its size. The other quantities are unchecked. No measured shift was compared for Ga. No measured shift was compared for Te.", "limits": "There is no silicon channel, gate metal or fixed charge, and the layer was put at the interface by hand. The potentials have no explicit long-range electrostatics. PET-MAD's energies favour large dipoles more than r²SCAN's do, so it probably exaggerates differences between layers. The slab's free faces can set its gap. The melt's height is fixed by an assumed volume for each oxide, which the added thickness mostly repeats.", "note": "This is one small glass. Its step scatters from glass to glass by 0.6 to 1.2 V, depending on the layer, so only the mean of many is a prediction. A state's shares are as the DFT code divides it among the atoms, and another division would give other shares.", "zero_of_the_shifts": "The blank only adds HfO₂ to HfO₂, which should shift nothing, yet its vacuum step lies 0.26 ± 0.05 V from that of the stack with no layer, for an unknown cause. So the zero of these shifts is unsure by about that much, and those from the blank were mostly more negative than the measured ones.", "threshold_shift_of_all_cells_V": {"mean": -0.64, "standard_error": 0.068, "cells": 127, "mean_from_the_stack_with_no_layer": -0.374}, "r2SCAN": {"vacuum_step_hafnia_less_silica_eV": -1.898, "slab_gap_eV": 2.935, "highest_filled_state_shares": {"O": 0.94, "Si": 0.06, "Hf": 0.0, "Te": 0.0, "Ga": 0.0}, "lowest_empty_state_shares": {"O": 0.45, "Si": 0.0, "Hf": 0.08, "Te": 0.47, "Ga": 0.0}, "threshold_shift_V": 0.373, "largest_force_left_eV_per_angstrom": 0.116, "dopants": {"Ga": {"effective_coordination_number": 4.17, "oxygen_bond_angstrom": 1.869, "share_of_its_oxygens_on_Si": 0.33, "share_of_its_oxygens_on_Hf": 0.33}, "Te": {"effective_coordination_number": 3.29, "oxygen_bond_angstrom": 1.933, "share_of_its_oxygens_on_Si": 0.06, "share_of_its_oxygens_on_Hf": 0.67}}, "Si_O_Si_bridges": 44, "oxygens_on_one_Si": 7, "O_O_bonds": 0}, "structure_from_the_learned_potentials": {"cell_angstrom": [10.5, 10.5, 30.0], "elements": "O Si Si O O O Si O O O O Si O Si Si O Si Si O O O Si Si O O O O O O O O O Si O O O Si Si O O O Si O O O O Si O Si O Si O O O O Si O O Si Si O O Si Si O O Si O Si O O O Hf O O Hf O O Hf O O O Hf Hf Hf O O Hf O O Hf O O Hf O O O Hf O O O O O O Hf Hf O O O O O O O O O O O Hf Hf O O O O O O Hf Hf O O Hf O O Hf Hf Hf O O O O Hf O Hf Hf Hf Te O O O Te Te O O O O O O O O Te Te Te O Ga Ga O O O", "tags": "11011110011110101111101110110111100101000000001100000110011111001001000012212211222112212211122211111112211121121222122111212212221122222111122111111111111111111111111", "positions_angstrom": [[3.043, 1.909, 7.228], [1.635, 7.944, 9.498], [0.545, 3.571, 8.997], [0.107, 1.705, 13.22], [0.072, 4.575, 10.187], [8.696, 3.124, 11.96], [4.701, 2.687, 12.837], [4.433, 6.752, 5.41], [5.133, 9.379, 5.906], [8.137, 9.556, 10.574], [4.844, 5.494, 9.637], [10.027, 6.049, 10.624], [8.346, 0.58, 12.724], [8.955, 9.348, 7.047], [4.826, 10.212, 12.211], [5.259, 4.156, 5.466], [10.046, 7.527, 13.194], [7.861, 9.643, 12.184], [1.0, 8.314, 12.95], [4.393, 2.024, 9.648], [6.959, 4.828, 12.973], [8.358, 6.497, 8.301], [2.462, 8.248, 12.156], [6.109, 2.582, 12.046], [1.726, 2.567, 9.571], [4.256, 7.725, 7.848], [8.626, 6.338, 9.884], [9.968, 6.209, 12.23], [6.817, 6.023, 8.224], [4.232, 1.128, 12.763], [8.751, 8.482, 12.867], [6.288, 9.589, 12.683], [5.606, 0.878, 9.503], [9.848, 2.943, 8.023], [9.446, 10.3, 8.261], [3.016, 6.763, 12.119], [4.066, 5.213, 5.844], [3.065, 2.181, 8.721], [5.896, 3.523, 7.877], [5.955, 1.586, 5.951], [10.474, 4.151, 5.734], [6.244, 3.152, 6.331], [1.408, 8.662, 8.084], [2.59, 8.597, 5.843], [10.284, 9.016, 6.122], [8.441, 7.936, 7.621], [7.207, 3.765, 11.784], [9.708, 1.173, 10.584], [6.064, 0.06, 6.565], [7.864, 3.404, 6.144], [1.165, 8.214, 6.551], [2.559, 4.74, 5.397], [1.379, 4.453, 7.9], [7.233, 1.198, 9.537], [3.673, 9.187, 12.759], [1.242, 4.994, 6.348], [0.971, 6.608, 6.38], [2.497, 6.592, 9.37], [9.384, 1.676, 12.137], [8.654, 0.324, 9.648], [5.102, 10.317, 10.622], [6.983, 4.187, 10.222], [9.262, 3.897, 6.809], [3.867, 6.323, 8.637], [2.265, 8.883, 10.655], [5.434, 0.229, 8.065], [4.122, 8.143, 6.25], [0.277, 7.375, 10.098], [6.134, 4.733, 8.938], [9.126, 5.378, 7.45], [7.634, 10.082, 6.408], [3.843, 5.244, 7.443], [9.286, 6.685, 16.59], [5.531, 7.672, 22.787], [5.53, 10.395, 22.593], [7.397, 10.266, 17.779], [9.031, 7.671, 22.785], [7.283, 5.185, 24.548], [7.291, 7.401, 19.04], [4.314, 3.941, 19.42], [9.033, 10.395, 22.594], [0.28, 2.745, 24.598], [9.031, 3.892, 24.175], [8.953, 5.015, 20.383], [5.932, 2.919, 18.325], [3.78, 5.186, 24.548], [9.029, 2.421, 22.785], [0.55, 9.742, 17.671], [3.78, 7.994, 24.6], [7.28, 2.744, 24.603], [9.168, 1.358, 20.243], [10.285, 0.337, 15.931], [8.192, 8.352, 17.463], [9.032, 9.142, 24.177], [0.281, 7.994, 24.599], [0.282, 10.436, 24.55], [2.09, 9.728, 16.274], [1.903, 6.873, 20.195], [1.76, 0.562, 18.61], [5.833, 3.997, 16.768], [7.305, 6.396, 20.901], [7.287, 1.186, 20.949], [0.426, 0.992, 20.995], [0.28, 5.186, 24.548], [2.031, 3.892, 24.174], [6.506, 4.582, 14.972], [5.598, 6.554, 18.84], [3.911, 2.307, 17.595], [7.281, 10.434, 24.55], [3.818, 1.229, 20.919], [7.652, 2.731, 14.774], [9.033, 5.145, 22.59], [6.102, 9.462, 16.432], [2.032, 10.394, 22.593], [5.532, 5.146, 22.592], [5.532, 2.421, 22.787], [6.943, 6.602, 15.752], [5.532, 3.892, 24.175], [7.28, 6.557, 23.074], [3.729, 6.428, 20.973], [7.736, 1.992, 17.424], [0.16, 6.182, 20.874], [2.031, 2.42, 22.785], [8.791, 6.055, 18.677], [3.781, 2.745, 24.601], [3.781, 1.305, 23.076], [5.413, 5.377, 20.423], [7.282, 7.993, 24.602], [2.03, 5.145, 22.592], [2.031, 9.141, 24.176], [9.545, 3.24, 19.835], [3.934, 9.276, 20.193], [0.28, 6.556, 23.074], [5.532, 9.142, 24.177], [0.28, 1.306, 23.075], [2.03, 7.672, 22.784], [3.781, 10.436, 24.551], [0.302, 5.205, 16.577], [2.918, 4.3, 16.651], [2.239, 10.433, 20.398], [1.325, 8.692, 19.646], [7.28, 1.306, 23.076], [3.78, 6.557, 23.074], [5.425, 0.011, 20.486], [3.995, 9.816, 16.828], [1.99, 5.323, 14.354], [9.845, 7.123, 14.727], [1.894, 2.146, 15.281], [1.128, 0.582, 14.57], [2.652, 3.636, 18.471], [2.205, 5.609, 18.737], [4.878, 3.103, 14.453], [0.287, 7.82, 17.255], [5.838, 0.859, 18.623], [4.067, 8.053, 15.895], [8.354, 4.715, 16.169], [4.248, 0.561, 15.457], [4.866, 5.972, 14.423], [8.919, 2.886, 16.11], [5.701, 7.761, 14.897], [1.947, 5.961, 16.122], [6.9, 9.289, 19.544], [3.443, 5.405, 13.205], [3.708, 2.349, 15.721], [6.879, 4.036, 19.778], [9.317, 0.143, 18.628], [3.719, 3.845, 12.315]]}, "structure_after_r2SCAN": {"cell_angstrom": [10.5, 10.5, 30.0], "elements": "O Si Si O O O Si O O O O Si O Si Si O Si Si O O O Si Si O O O O O O O O O Si O O O Si Si O O O Si O O O O Si O Si O Si O O O O Si O O Si Si O O Si Si O O Si O Si O O O Hf O O Hf O O Hf O O O Hf Hf Hf O O Hf O O Hf O O Hf O O O Hf O O O O O O Hf Hf O O O O O O O O O O O Hf Hf O O O O O O Hf Hf O O Hf O O Hf Hf Hf O O O O Hf O Hf Hf Hf Te O O O Te Te O O O O O O O O Te Te Te O Ga Ga O O O", "tags": "11011110011110101111101110110111100101000000001100000110011111001001000012212211222112212211122211111112211121121222122111212212221122222111122111111111111111111111111", "positions_angstrom": [[3.072, 1.944, 7.234], [1.633, 7.928, 9.485], [0.545, 3.571, 8.997], [0.176, 1.662, 13.187], [0.065, 4.564, 10.177], [8.763, 3.035, 11.876], [4.762, 2.635, 12.719], [4.433, 6.752, 5.41], [5.133, 9.379, 5.906], [8.129, 9.517, 10.557], [4.851, 5.498, 9.639], [10.024, 6.037, 10.59], [8.446, 0.493, 12.727], [8.955, 9.348, 7.047], [4.833, 10.181, 12.176], [5.259, 4.156, 5.466], [10.059, 7.479, 13.133], [7.873, 9.598, 12.168], [1.006, 8.273, 12.903], [4.404, 2.006, 9.66], [7.054, 4.714, 12.91], [8.358, 6.497, 8.301], [2.485, 8.215, 12.13], [6.179, 2.474, 11.951], [1.727, 2.563, 9.568], [4.256, 7.725, 7.848], [8.612, 6.341, 9.886], [9.993, 6.155, 12.193], [6.817, 6.023, 8.224], [4.208, 1.108, 12.666], [8.731, 8.4, 12.836], [6.303, 9.608, 12.677], [5.618, 0.862, 9.504], [9.848, 2.943, 8.023], [9.446, 10.3, 8.261], [3.056, 6.74, 12.088], [4.066, 5.213, 5.844], [3.077, 2.187, 8.73], [5.896, 3.523, 7.877], [5.955, 1.586, 5.951], [10.474, 4.151, 5.734], [6.244, 3.152, 6.331], [1.408, 8.662, 8.084], [2.59, 8.597, 5.843], [10.284, 9.016, 6.122], [8.441, 7.936, 7.621], [7.274, 3.669, 11.707], [9.763, 1.073, 10.566], [6.064, 0.06, 6.565], [7.864, 3.404, 6.144], [1.165, 8.214, 6.551], [2.559, 4.74, 5.397], [1.379, 4.453, 7.9], [7.251, 1.174, 9.542], [3.682, 9.165, 12.729], [1.242, 4.994, 6.348], [0.971, 6.608, 6.38], [2.489, 6.573, 9.359], [9.448, 1.599, 12.102], [8.658, 0.285, 9.643], [5.121, 10.266, 10.59], [7.018, 4.158, 10.18], [9.262, 3.897, 6.809], [3.867, 6.323, 8.637], [2.268, 8.864, 10.638], [5.434, 0.229, 8.065], [4.122, 8.143, 6.25], [0.266, 7.367, 10.07], [6.134, 4.733, 8.938], [9.126, 5.378, 7.45], [7.634, 10.082, 6.408], [3.843, 5.244, 7.443], [9.507, 6.439, 16.483], [5.731, 7.302, 22.587], [5.729, 10.025, 22.394], [7.597, 9.976, 17.59], [9.23, 7.301, 22.586], [7.482, 4.815, 24.348], [7.487, 7.094, 18.868], [4.511, 3.615, 19.295], [9.233, 10.025, 22.394], [0.48, 2.374, 24.398], [9.23, 3.522, 23.975], [9.162, 4.699, 20.197], [6.129, 2.601, 18.173], [3.979, 4.816, 24.349], [9.228, 2.051, 22.586], [0.736, 9.514, 17.443], [3.979, 7.624, 24.401], [7.48, 2.374, 24.404], [9.369, 1.07, 20.062], [10.454, 0.116, 15.729], [8.435, 8.086, 17.322], [9.232, 8.771, 23.977], [0.481, 7.624, 24.4], [0.481, 10.066, 24.351], [2.281, 9.552, 16.032], [2.111, 6.575, 20.057], [1.952, 0.25, 18.417], [5.992, 3.713, 16.657], [7.509, 6.085, 20.711], [7.487, 0.842, 20.748], [0.621, 0.662, 20.799], [0.479, 4.816, 24.349], [2.231, 3.521, 23.975], [6.629, 4.41, 14.887], [5.795, 6.251, 18.664], [4.08, 2.009, 17.466], [7.48, 10.064, 24.351], [4.01, 0.885, 20.718], [7.764, 2.552, 14.624], [9.232, 4.775, 22.391], [6.333, 9.191, 16.218], [2.231, 10.024, 22.394], [5.731, 4.776, 22.392], [5.731, 2.051, 22.588], [7.04, 6.378, 15.719], [5.731, 3.522, 23.976], [7.48, 6.187, 22.875], [3.943, 6.093, 20.792], [7.926, 1.733, 17.246], [0.363, 5.858, 20.697], [2.231, 2.05, 22.586], [9.007, 5.771, 18.516], [3.98, 2.375, 24.401], [3.98, 0.935, 22.877], [5.617, 5.067, 20.236], [7.481, 7.623, 24.402], [2.229, 4.775, 22.392], [2.23, 8.771, 23.976], [9.772, 2.94, 19.637], [4.123, 8.932, 19.981], [0.479, 6.186, 22.874], [5.731, 8.772, 23.977], [0.479, 0.936, 22.876], [2.23, 7.302, 22.584], [3.98, 10.065, 24.352], [0.516, 4.983, 16.441], [3.078, 3.994, 16.535], [2.42, 10.092, 20.206], [1.499, 8.377, 19.499], [7.479, 0.936, 22.877], [3.98, 6.187, 22.874], [5.61, -0.335, 20.286], [4.16, 9.622, 16.585], [2.162, 5.182, 14.287], [9.882, 7.023, 14.646], [2.058, 1.933, 15.153], [1.261, 0.447, 14.361], [2.853, 3.323, 18.348], [2.414, 5.288, 18.617], [4.976, 3.003, 14.334], [0.56, 7.568, 17.074], [6.022, 0.537, 18.428], [4.258, 7.917, 15.612], [8.528, 4.487, 16.04], [4.505, 0.405, 15.286], [5.014, 5.821, 14.309], [9.061, 2.667, 15.92], [5.941, 7.568, 14.738], [2.18, 5.718, 16.069], [7.083, 8.974, 19.346], [3.573, 5.363, 13.108], [3.869, 2.163, 15.588], [7.09, 3.716, 19.607], [9.511, -0.124, 18.435], [3.835, 3.823, 12.19]]}, "run_times": ["melt and quench of 2 cells with the learned potential PET-MAD, 64 runs (167 atoms): 2,304 to 5,700 s each on 4 vCPUs (AMD EPYC, Intel Xeon).", "r²SCAN relaxation, 128 runs (167 atoms): 124 to 1,288 s each on 16 vCPUs (AMD EPYC, Intel Xeon).", "HSE06 single point, 3 runs (167 atoms): 437 to 602 s each on 16 vCPUs (AMD EPYC)."]}